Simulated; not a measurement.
{"formula": "La2CuRhO6", "space_group": "R-3", "property": "lattice thermal conductivity", "of": {"temperature_K": 300}, "method": {"name": "the phonons' Boltzmann equation with three-phonon, four-phonon and isotope scattering but none by spins, and wave-like tunnelling between branches, on forces from r²SCAN", "program": "The DFT code, phono3py 4.13 and FourPhonon 1.3, with our own scripts for the force constants", "known_error": "In our test of r²SCAN near 300 K on 7 crystals with such strongly damped phonons, it was typically a factor of 1.4 from the measured value, and mostly too low. None of those was a metal or a magnet, or held hydrogen."}, "notes": ["The crystal is taken as perfectly ordered, and any mixing of its elements on one kind of site, as in a solid solution, would usually lower the conductivity, and greatly if their masses differ widely.", "The conductivity is a mean over directions, for the perfect lattice as it is at 0 K, whether or not that survives to this temperature.", "The force constants were fitted to the forces in 142 randomly displaced supercells, without the long-range forces of Born charges, for which the crystal's gap in r²SCAN is too narrow.", "The forces are those of the ferromagnetic state that was calculated, at 0 K. Heat that the spins carry is left out, and so is their scattering of phonons. That scattering would lower the lattice's part, above all where the spins are disordered. In our test at 300 K, MnF₂, MnO and MnTe, and NiO and Fe₂O₃ with a U, came out at 0.7 to 1.4 times their measured conductivities, but Cr₂O₃ at 3.4 times.", "The strongest bonds set the cubic forces' share, which says little of a loosely held atom.", "The carriers' medians are weighted by the heat that each mode carries, and that of the free path needn't be the product of the other two. These medians follow whichever modes still carry the heat, so more scattering can raise them.", "Branches are counted from the lowest at each wavevector.", "The phonons' mesh has 1,215 wavevectors, and a listed mode's share of the heat is that of all its equivalent wavevectors together. The modes nearest Γ also stand for the longer waves that the mesh misses, so their shares, and those of the lowest frequencies, depend on the mesh. The four-phonon rates are sampled at random, so the lifetime and share of a mode that is scattered mostly that way can be far off.", "Tunnelling between branches is in the conductivity, and is left out of the shares of the heat and of the medians.", "The heat capacity and the diffusivity too are the vibrations' alone.", "Wavevectors q are in the reciprocal axes of the conventional cell.", "The remaining notes are on the crystal's structure and ground state.", "r²SCAN binds monovalent Cu in oxides too weakly against divalent Cu and the metal, by about 0.1 eV for each Cu atom in our test against measurement. So it makes Cu₂O unstable against CuO and Cu, though the real one is stable.", "r²SCAN can choose the wrong magnetic order, or give one to a crystal that really has none."], "caution": "Some of these results are doubtful; see the notes after them.", "structure": {"cell": {"a": 5.648, "c": 13.151}, "sites": [["La", "6c", 0, 0, 0.2501], ["Cu", "3a", 0, 0, 0], ["Rh", "3b", 0, 0, 0.5], ["O", "18f", -0.0005, 0.4209, 0.2499]], "relaxed_in": "r²SCAN", "starting_structure": "a calculated one from the Alexandria database"}, "values": {"conductivity_W_per_m_K": 1.8, "conductivity_by_axis_W_per_m_K": {"a": 1.9, "b": 1.9, "c": 1.6}, "isotopically_pure_conductivity_W_per_m_K": 1.8, "conductivity_in_100_nm_grains_W_per_m_K": 1.6, "conductivity_by_axis_within_one_100_nm_grain_W_per_m_K": {"a": 1.6, "b": 1.6, "c": 1.4}, "frequency_below_which_heat_is_carried_in_100_nm_grains_cm-1": {"50%": 64, "90%": 266}, "percent_of_heat_by_the_lowest_three_branches_in_100_nm_grains": 61, "lattice_thermal_diffusivity_mm2_per_s": 0.63, "isochoric_heat_capacity_MJ_per_m3_K": 2.84, "heat_carriers": {"median_free_path_nm": 7.6, "median_speed_km_per_s": 2.6, "median_lifetime_ps": 3.2, "percent_of_heat_capacity_that_carries_half_the_heat": 0.78}, "frequency_below_which_heat_is_carried_cm-1": {"50%": 53, "90%": 247}, "percent_of_heat_by_frequency_cm-1": {"0 to 50": 43, "50 to 100": 27, "100 to 150": 8, "150 to 200": 6, "200 to 250": 6, "250 to 300": 3, "300 to 350": 0, "350 to 400": 1, "400 to 450": 3, "over 450": 3}, "percent_of_heat_by_branch": {"1": 21, "2": 25, "3": 22, "4": 2, "5": 1, "6": 3, "7 to 30": 25}, "modes_that_carry_the_most_heat": [{"branch": 3, "at": "q = (1/9, 0, 0)", "equivalent_wavevectors": 6, "frequency_cm-1": 45, "speed_km_per_s": 5.7, "lifetime_ps": 12, "percent_of_heat": 10.1}, {"branch": 2, "at": "q = (1/9, 0, 0)", "equivalent_wavevectors": 6, "frequency_cm-1": 24, "speed_km_per_s": 3.1, "lifetime_ps": 15, "percent_of_heat": 3.7}, {"branch": 3, "at": "q = (1/9, 0, 1/5)", "equivalent_wavevectors": 6, "frequency_cm-1": 54, "speed_km_per_s": 5.5, "lifetime_ps": 4.7, "percent_of_heat": 3.0}, {"branch": 3, "at": "q = (0, 1/9, 1/5)", "equivalent_wavevectors": 6, "frequency_cm-1": 52, "speed_km_per_s": 5.5, "lifetime_ps": 4.4, "percent_of_heat": 2.7}, {"branch": 2, "at": "q = (0, 1/9, 1/5)", "equivalent_wavevectors": 6, "frequency_cm-1": 28, "speed_km_per_s": 3.1, "lifetime_ps": 13, "percent_of_heat": 2.6}, {"branch": 3, "at": "q = (0, 0, 1/5)", "equivalent_wavevectors": 2, "frequency_cm-1": 29, "speed_km_per_s": 5.6, "lifetime_ps": 15, "percent_of_heat": 2.6}, {"branch": 1, "at": "q = (0, 1/9, 1/5)", "equivalent_wavevectors": 6, "frequency_cm-1": 27, "speed_km_per_s": 3.0, "lifetime_ps": 12, "percent_of_heat": 2.2}, {"branch": 1, "at": "q = (1/9, 0, 1/5)", "equivalent_wavevectors": 6, "frequency_cm-1": 24, "speed_km_per_s": 2.9, "lifetime_ps": 11, "percent_of_heat": 1.9}], "heat_capacity_weighted_anharmonic_linewidth_percent_of_frequency": 6.6, "that_linewidth_without_four_phonon_scattering_percent": 4.3, "cubic_forces_at_classical_thermal_displacements_percent_of_harmonic": 17, "four_phonon_percent_of_heat_carrying_phonons_scattering": 23, "tunnelling_percent_of_conductivity": 25}, "ground_state": {"method": "r²SCAN", "program": "dft", "energy_above_hull_meV_per_atom": 11, "magnetic_order": "ferromagnetic"}, "notes_on_the_results": {"notes": ["The conductivity would be 29% higher without four-phonon scattering, and 1% lower in the relaxation-time approximation.", "Our own correction for the longest sound waves, which phono3py's mesh samples poorly, gives 10% of the conductivity.", "The grains' walls are taken to scatter every phonon. The conductivity in grains includes 0.45 W/(m K) of tunnelling, which was calculated again with the walls' scattering added to the modes' widths. The values by axis within one grain include tunnelling.", "Tunnelling isn't calculated again for the mean values without four-phonon scattering and with one isotope of each element, but is held at 0.45 W/(m K).", "By the fitted force constants, the lowest optical mode at Γ is 78 cm⁻¹, with 69% of its kinetic energy on O and 31% on La; and the lowest mode of the waves that double the cell, at q = (0, 1/2, 1), is 71 cm⁻¹, with 87% of its kinetic energy on La and 13% on O. A mode can be low because its atoms are heavy, so these shares needn't show which atom is held most loosely.", "At 300 K its phonons are strongly damped. Heat then also shifts their frequencies, which is left out, and can change the value by a third or more.", "A separate calculation of its harmonic spectrum, by frozen waves, found no imaginary mode at its own wavevectors.", "The remaining notes are on the crystal's structure and ground state.", "Another structure of this formula, one from the Materials Project in space group P2_1/c, lies 11 meV per atom below the crystal.", "Without a U, the gap in r²SCAN of a compound with moments on an open d shell can be several times too narrow.", "The ground state leaves out spin–orbit coupling, which is strong on Rh, and can change or remove the moments, and with them the order and any gap."]}, "run_times": {"this_property": ["Drawing of randomly displaced supercells: 2 s on 4 vCPUs (AMD EPYC).", "r²SCAN single point, 146 runs (spin-polarised): from 21 s (30 atoms, 60 k-points) to 2.0 min (50 atoms, 50 k-points) on 16 vCPUs, summing to 93 min.", "phono3py and FourPhonon, phonon Boltzmann transport with three-phonon scattering and randomly sampled four-phonon processes, after a fit of force constants to given forces (10 atoms, 1,215 three-phonon q-points): 4.2 min on 16 vCPUs (Intel Xeon).", "Together these used 26 vCPU-hours."]}}